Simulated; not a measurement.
{"formula": "Ag2Ga", "space_group": "P-62m", "property": "surface energy and work function", "of": {"face": "(0 0 0 1)", "terminations": ["Ag3Ga, with Ag3Ga2 at 1.45 Å beneath it as cut", "Ag3Ga2, with Ag3Ga at 1.45 Å beneath it as cut"]}, "method": {"name": "r²SCAN on a slab", "program": "dft", "known_error": "In our r²SCAN tests, work functions were 0.2 eV too low on average and up to 0.7 (37 faces of 16 crystals), and five elements' mean surface energies within 21% of measurement; compounds' are untested."}, "notes": ["The surface stress is rough: in our test on one face of a metal, it went from 0.8 to 1.9 N/m with the mesh and the thickness.", "The cut breaks 28.8 Ag–Ag (2.90 to 2.99 Å), 17.3 Ag–Ga (2.77 to 2.87 Å) and 5.8 Ga–Ga (2.90 Å) bonds per nm², for the two new faces together.", "The slab's two sides differ, so its energy and stress are their means, and any pair of numbers is in the order of the terminations.", "The slab is bare and stoichiometric. A learned potential (PET-OMat) chose its cut and starting positions, from which r²SCAN relaxed it, with its middle held. A reconstruction may have been missed, and no other thickness was tried."], "values": {"mean_surface_energy_J_per_m2": 0.91, "work_function_eV": [4.03, 4.21], "mean_tensile_surface_stress_averaged_over_directions_N_per_m": 0.9, "outer_atoms_move_out_from_slab_middle_A": [{"Ag": -0.13, "Ga": -0.11}, {"Ag": -0.1, "Ga": -0.06}]}, "structure": {"cell": {"a": 7.752, "c": 2.899}, "sites": [["Ag", "3f", 0.3632, 0, 0], ["Ag", "3g", 0.6961, 0, 0.5], ["Ga", "1a", 0, 0, 0], ["Ga", "2d", "1/3", "2/3", 0.5]], "relaxed_in": "r²SCAN", "starting_structure": "a calculated one from the Materials Project", "slab": {"atoms": 36, "thickness_A": 11.6, "surface_cell": {"a": 7.75, "b": 7.75, "gamma": 120.0}}}, "ground_state": {"method": "r²SCAN", "program": "dft", "energy_above_hull_meV_per_atom": 1, "magnetic_order": "none"}, "run_times": {"this_property": ["The learned potential PET-OMat, first guess at the structure, which DFT may not use (9 atoms): 9 s on 4 vCPUs (Intel Xeon).", "The learned potential PET-OMat, screening and relaxations of candidate slabs, 4 runs (at most 112 atoms): from 42 s (1 face) to 2.5 min (9 faces) on 16 vCPUs, summing to 5.2 min.", "r²SCAN relaxation in a fixed cell, 5 runs (cell with vacuum): from 23 s (18 atoms, 65 k-points, 4 steps) to 70 s (36 atoms, 39 k-points, 4 steps) on 16 vCPUs (AMD EPYC), summing to 3.4 min.", "r²SCAN single point, 6 runs: from 22 s (18 atoms, 133 k-points, cell with vacuum) to 93 s (36 atoms, 76 k-points, cell with vacuum) on 16 vCPUs (AMD EPYC), summing to 5.2 min.", "r²SCAN single point, 2 runs (9 atoms): 28 s (1,127 k-points) and 1.8 min (1,615 k-points) on 4 vCPUs (AMD EPYC).", "r²SCAN single point (9 atoms, 1,330 k-points): 74 s on 4 vCPUs (AMD EPYC 9R45).", "Together these used 3.9 vCPU-hours.", "These runs were for 5 cuts of its faces together."]}}